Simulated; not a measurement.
{"formula": "La3NiInS7", "space_group": "P6_3", "property": "orbital make-up of the electronic states", "method": {"name": "r²SCAN, with Löwdin's projections of the states", "program": "our DFT code", "known_error": "In our tests on 61 crystals, our DFT code and VASP agreed within 0.05 eV on a centre and 1 point on a share nine times in ten, but another choice of orbitals often changes a share by 10 to 60% of itself, and typically moves a centre by 0.1 eV, or by 0.3 for an early metal's d and 0.7 for a metal's p."}, "notes": ["Our DFT code projects the states on free atoms' orbitals, made orthogonal by Löwdin's method, and our own script averages over energy, so counts and shares are approximate.", "A shell's centre is the mean energy of the middle 80% of its filled states, over all its element's atoms, and its marks are the means around their 10% and 90% points. Its count includes its share of the bonds, so a formally empty shell has one too.", "Energies are from the valence-band top, and states are counted down to −12 eV, or −17 for La 5d, In 5s, In 5p and S 3p. A shell may have gaps between its marks, so its centre is a mean and needn't be a level. Weight in a distant band can pull a mark far out, and the centre too.", "The shares of the highest filled and the lowest empty state are means over any states that are degenerate with them. Those within 0.3 eV can differ, since a flatter band nearby can outweigh that state.", "The rest of the states lies in shells that aren't named, such as most elements' outer s, or in no orbital, as between the atoms. Most metals' empty p shells aren't projected on, so their neighbours' counts and shares take in part of that weight.", "The d shell of La is wide enough to take in part of the neighbours' states, so its weight in the filled states can be too high.", "The f shell of La is empty in the free atom, so its count is mixed in from other states, and its weight in the filled states depends much on the projection.", "r²SCAN puts the empty f levels of La too low, so their share of the lowest empty states can be too high.", "These states are calculated without spin–orbit coupling, which would split In 5p.", "The remaining notes are on the crystal's structure and ground state.", "r²SCAN can choose the wrong magnetic order, or give one to a crystal that really has none."], "caution": "The crystal's structure or ground state is in some doubt; see the notes after the results.", "structure": {"cell": {"a": 10.114, "c": 6.388}, "sites": [["La", "6c", 0.1537, 0.3733, 0], ["Ni", "2a", 0, 0, 0.325], ["In", "2b", "1/3", "2/3", 0.4295], ["S", "2b", "1/3", "2/3", 0.8059], ["S", "6c", 0.0811, 0.5646, 0.2645], ["S", "6c", 0.0937, 0.2202, 0.5872]], "relaxed_in": "r²SCAN", "starting_structure": "a measured one from the Crystallography Open Database"}, "values": {"filled_shells": {"La 5d": {"electrons_per_atom": 1.7, "centre_eV": null, "lower_mark_eV": null, "upper_mark_eV": -1.1}, "La 4f": {"electrons_per_atom": 0.2, "centre_eV": -1.49, "lower_mark_eV": -4.6, "upper_mark_eV": -0.4}, "Ni 3d": {"electrons_per_atom": 8.5, "centre_eV": -2.13, "lower_mark_eV": -3.9, "upper_mark_eV": -0.7}, "In 5s": {"electrons_per_atom": 0.9, "centre_eV": -6.42, "lower_mark_eV": -12.2, "upper_mark_eV": -3.6}, "In 5p": {"electrons_per_atom": 1.6, "centre_eV": null, "lower_mark_eV": null, "upper_mark_eV": -1.5}, "S 3p": {"electrons_per_atom": 4.7, "centre_eV": -2.04, "lower_mark_eV": -4.1, "upper_mark_eV": -0.6}}, "shares_within_0.3_eV_of_the_valence_band_top_percent": {"S 3p": 74, "Ni 3d": 17, "La 5d": 4, "La 4f": 3, "the rest": 3}, "shares_within_0.3_eV_of_the_conduction_band_bottom_percent": {"Ni 3d": 63, "S 3p": 21, "La 5d": 7, "La 4f": 4, "the rest": 4}, "shares_of_the_highest_filled_state_percent": {"S 3p": 75, "Ni 3d": 17, "La 5d": 3, "La 4f": 3, "the rest": 2}, "shares_of_the_lowest_empty_state_percent": {"Ni 3d": 64, "S 3p": 19, "La 5d": 8, "La 4f": 3, "the rest": 5}}, "ground_state": {"method": "r²SCAN", "program": "our DFT code", "energy_above_hull_meV_per_atom": 8, "magnetic_order": "antiferromagnetic"}, "notes_on_the_results": {"notes": ["Part of La 5d lies far down, among the s bands, which pull its lower mark down to −11.7 eV, and can pull its centre too, which comes out at −3.51 eV, so neither is given as a value.", "Part of In 5p lies far down, among the s bands, which pull its lower mark down to −12.8 eV, and can pull its centre too, which comes out at −5.65 eV, so neither is given as a value.", "The remaining notes are on the crystal's structure and ground state.", "Without a U, the gap in r²SCAN of a compound with moments on an open d shell can be several times too narrow."]}, "run_times": {"this_property": ["Our DFT code, r²SCAN single point with density of states (24 atoms, 36 k-points, 441-point k-mesh for the density of states, spin-polarised): 3.7 min on 16 vCPUs (AMD EPYC)."]}}